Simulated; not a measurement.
{"material": "amorphous SiO₂/largely crystalline HfO₂ with an oxide layer of 50% La and 50% Nb", "family": "dipole layers between amorphous silica and largely crystalline hafnia", "design": {"dopant": "La", "codopant": "Nb", "share": 50}, "added_cations_1e14_per_cm2": {"La": 3.63, "Nb": 3.63}, "method": "Learned potentials made this structure. NEP89 quenched the two films, and PET-MAD relaxed them, and then, with every mass set to 25 u, melted the middle of the stack at 5000 K, held it at 3200 K for 4.5 ps, cooled it to 1400 K in 9 ps and then to 100 K, and relaxed it. r²SCAN at 500 eV (PAW, Γ point, dipole correction) then relaxed it for up to 12 steps, towards 0.12 eV/Å. Atoms tagged 0 stayed where the potentials put them, and those tagged 2 moved as one body. The undoped stacks' and crystalline oxides' values were calculated beforehand in the DFT code, with the same PAW files. A threshold shift is the vacuum step of a blank, which is the same stack with a layer of HfO₂, less this stack's.", "check_against_measurements": "This method missed its check: for six elements, differences between mean shifts were 0.32 V off, where 0.25 was allowed and predicting no change gives 0.44. That supports a large change's direction, and not its size. The other quantities are unchecked. No measured shift was compared for Nb.", "limits": "There is no silicon channel, gate metal or fixed charge, and the layer was put at the interface by hand. The potentials have no explicit long-range electrostatics. PET-MAD's energies favour large dipoles more than r²SCAN's do, so it probably exaggerates differences between layers. The slab's free faces can set its gap. The melt's height is fixed by an assumed volume for each oxide, which the added thickness mostly repeats.", "note": "This is one small glass. Its step scatters from glass to glass by 0.6 to 1.2 V, depending on the layer, so only the mean of many is a prediction. A state's shares are as the DFT code divides it among the atoms, and another division would give other shares.", "zero_of_the_shifts": "The blank only adds HfO₂ to HfO₂, which should shift nothing, yet its vacuum step lies 0.26 ± 0.05 V from that of the stack with no layer, for an unknown cause. So the zero of these shifts is unsure by about that much, and those from the blank were mostly more negative than the measured ones.", "threshold_shift_of_all_cells_V": {"mean": -0.347, "standard_error": 0.067, "cells": 127, "mean_from_the_stack_with_no_layer": -0.077}, "r2SCAN": {"vacuum_step_hafnia_less_silica_eV": -0.972, "slab_gap_eV": 3.266, "highest_filled_state_shares": {"Si": 0.0, "O": 0.95, "Hf": 0.04, "La": 0.0, "Nb": 0.0}, "lowest_empty_state_shares": {"Si": 0.0, "O": 0.31, "Hf": 0.06, "La": 0.0, "Nb": 0.63}, "threshold_shift_V": -1.17, "largest_force_left_eV_per_angstrom": 0.544, "dopants": {"La": {"effective_coordination_number": 5.43, "oxygen_bond_angstrom": 2.413, "share_of_its_oxygens_on_Si": 0.53, "share_of_its_oxygens_on_Hf": 0.47}, "Nb": {"effective_coordination_number": 4.74, "oxygen_bond_angstrom": 1.923, "share_of_its_oxygens_on_Si": 0.22, "share_of_its_oxygens_on_Hf": 0.67}}, "Si_O_Si_bridges": 41, "oxygens_on_one_Si": 14, "O_O_bonds": 0}, "structure_from_the_learned_potentials": {"cell_angstrom": [10.5, 10.5, 30.0], "elements": "Si Si O O O Si O Si Si O O Si O O Si O O O O O O Si O O Si Si Si Si O O O Si O O O O Si O Si O O O O O Si O O O Si O O Si O Si O O Si O O O Si O Si O O O O O Si O Si O Hf O Hf O O O O O O O O O Hf Hf Hf Hf O O O O O O O Hf Hf Hf O O O O O Hf Hf O O O O Hf O Hf O O O Hf O Hf Hf O Hf O O Hf O O O O Hf Hf Hf O Hf O O O O O Hf O Hf O O O O La O O O Nb Nb Nb O O La O O O O O La Nb O O O O La O", "tags": "110100111011100001001011010000100110001000000011011111000101111100111011111111111121212121222112112221222221222212122122121212212121112121111222111111111111111111111111", "positions_angstrom": [[8.897, 7.043, 12.094], [5.612, 7.447, 9.597], [6.332, 1.3, 5.332], [4.266, 3.302, 12.777], [5.314, 8.679, 8.539], [4.929, 1.329, 6.185], [5.222, 1.852, 10.973], [7.887, 4.349, 10.664], [2.578, 8.256, 15.794], [9.841, 3.925, 7.059], [6.325, 4.244, 11.188], [9.271, 1.304, 15.191], [0.446, 4.453, 11.604], [1.359, 10.039, 5.578], [8.41, 9.022, 7.526], [3.289, 8.158, 5.758], [5.456, 6.79, 6.555], [8.4, 5.838, 11.1], [3.045, 9.826, 7.771], [9.927, 9.384, 7.097], [4.358, 6.561, 10.143], [8.284, 3.799, 7.52], [2.258, 2.711, 11.139], [7.831, 0.731, 15.656], [10.483, 0.13, 6.223], [2.753, 2.434, 12.697], [7.74, 1.018, 6.106], [6.879, 6.454, 7.249], [4.402, 2.863, 6.265], [0.426, 1.409, 7.093], [2.38, 9.023, 17.221], [3.821, 6.833, 6.538], [3.861, 0.31, 5.495], [5.537, 6.063, 14.061], [10.497, 6.943, 12.251], [8.003, 7.577, 6.921], [0.567, 2.962, 7.485], [3.082, 6.84, 8.016], [1.285, 3.75, 10.382], [7.867, 2.301, 7.092], [8.279, 9.181, 9.118], [9.19, 0.723, 5.352], [6.716, 6.516, 8.868], [3.444, 5.372, 5.911], [4.472, 10.071, 8.544], [1.948, 3.514, 6.91], [9.221, 1.581, 13.58], [4.238, 10.253, 10.127], [2.856, 9.693, 6.141], [2.078, 3.275, 13.866], [8.632, 3.108, 11.418], [3.333, 5.739, 9.169], [8.108, 7.034, 13.512], [8.322, 2.783, 12.97], [8.104, 3.951, 9.112], [0.556, 2.949, 9.103], [3.469, 4.04, 6.861], [2.758, 0.847, 12.928], [7.447, 10.14, 6.888], [6.932, 8.55, 15.708], [5.648, 3.008, 11.994], [5.02, 10.003, 12.57], [0.864, 5.631, 12.673], [2.384, 6.147, 12.773], [3.98, 4.497, 8.366], [5.157, 0.792, 7.719], [2.025, 5.121, 9.836], [6.957, 0.052, 10.87], [5.364, 0.266, 11.206], [7.414, 4.981, 6.824], [7.635, 9.126, 10.583], [8.776, 8.576, 11.556], [7.655, 7.06, 20.436], [5.348, 4.131, 16.802], [6.346, 8.47, 17.738], [1.8, 10.47, 19.628], [5.627, 6.715, 16.75], [6.164, 5.431, 20.229], [5.866, 7.842, 21.11], [0.008, 0.432, 15.659], [5.966, 2.927, 21.108], [9.867, 0.103, 20.686], [2.426, 9.568, 24.66], [2.717, 0.972, 17.409], [2.424, 2.884, 23.134], [0.811, 0.085, 17.434], [5.924, 8.133, 23.14], [7.926, 0.125, 20.672], [4.174, 6.729, 22.654], [9.32, 2.793, 15.973], [9.426, 9.564, 24.665], [7.674, 9.251, 22.847], [2.424, 1.508, 24.607], [0.975, 4.124, 19.331], [7.627, 1.672, 19.576], [4.176, 0.218, 24.232], [1.828, 5.517, 17.768], [7.704, 3.776, 20.354], [2.425, 6.758, 24.61], [0.674, 9.251, 22.844], [0.677, 6.73, 22.653], [9.365, 8.089, 21.04], [0.674, 4.001, 22.842], [5.924, 2.885, 23.134], [7.676, 0.217, 24.233], [2.422, 4.316, 24.661], [7.673, 6.731, 22.654], [0.87, 6.738, 19.392], [4.173, 1.48, 22.65], [7.675, 5.468, 24.233], [0.677, 1.479, 22.649], [9.425, 2.884, 23.134], [9.508, 2.889, 21.028], [5.926, 4.312, 24.664], [4.69, 2.495, 18.662], [4.174, 5.468, 24.235], [7.676, 1.48, 22.65], [4.079, 6.854, 20.518], [0.675, 5.467, 24.232], [9.425, 6.755, 24.607], [0.573, 1.765, 20.256], [4.175, 4.002, 22.846], [0.356, 5.28, 14.204], [9.425, 8.134, 23.138], [8.025, 5.582, 15.936], [4.178, 9.254, 22.843], [9.425, 1.504, 24.603], [4.605, 8.146, 18.837], [2.426, 8.134, 23.137], [3.722, 9.963, 18.609], [0.676, 0.218, 24.23], [1.463, 8.592, 14.688], [4.28, 2.019, 20.548], [2.473, 5.474, 21.093], [5.924, 9.562, 24.668], [10.382, 9.094, 18.347], [9.425, 4.314, 24.662], [2.381, 2.52, 20.968], [3.754, 2.564, 16.935], [0.027, 1.613, 18.399], [0.588, 8.824, 20.122], [5.926, 1.502, 24.602], [7.675, 4.002, 22.844], [5.922, 6.753, 24.609], [8.992, 5.417, 20.589], [5.678, 10.423, 14.757], [2.555, 6.67, 16.248], [7.42, 9.204, 19.401], [6.39, 8.087, 10.838], [5.798, 5.364, 18.126], [0.699, 5.35, 20.666], [6.899, 6.772, 14.972], [2.495, 4.041, 16.651], [5.011, 1.868, 15.634], [3.429, 5.048, 14.519], [4.668, 0.178, 20.2], [7.37, 4.093, 18.425], [3.903, 5.604, 18.782], [8.513, 4.117, 13.819], [0.06, 5.286, 16.897], [6.947, 2.105, 17.326], [9.581, 4.625, 15.449], [6.728, 2.342, 13.044], [3.93, 8.701, 14.951], [2.544, 8.152, 20.911], [7.323, 6.8, 18.473], [2.645, 9.082, 12.883], [5.388, 10.251, 17.418]]}, "structure_after_r2SCAN": {"cell_angstrom": [10.5, 10.5, 30.0], "elements": "Si Si O O O Si O Si Si O O Si O O Si O O O O O O Si O O Si Si Si Si O O O Si O O O O Si O Si O O O O O Si O O O Si O O Si O Si O O Si O O O Si O Si O O O O O Si O Si O Hf O Hf O O O O O O O O O Hf Hf Hf Hf O O O O O O O Hf Hf Hf O O O O O Hf Hf O O O O Hf O Hf O O O Hf O Hf Hf O Hf O O Hf O O O O Hf Hf Hf O Hf O O O O O Hf O Hf O O O O La O O O Nb Nb Nb O O La O O O O O La Nb O O O O La O", "tags": "110100111011100001001011010000100110001000000011011111000101111100111011111111111121212121222112112221222221222212122122121212212121112121111222111111111111111111111111", "positions_angstrom": [[8.871, 7.038, 12.098], [5.602, 7.44, 9.593], [6.332, 1.3, 5.332], [4.315, 3.366, 12.837], [5.314, 8.679, 8.539], [4.929, 1.329, 6.185], [5.227, 1.876, 11.078], [7.91, 4.358, 10.662], [3.024, 8.232, 16.102], [9.841, 3.925, 7.059], [6.363, 4.249, 11.212], [9.564, 1.273, 15.137], [0.49, 4.534, 11.608], [1.359, 10.039, 5.578], [8.41, 9.022, 7.526], [3.289, 8.158, 5.758], [5.456, 6.79, 6.555], [8.419, 5.857, 11.057], [3.045, 9.826, 7.771], [9.927, 9.384, 7.097], [4.365, 6.536, 10.137], [8.284, 3.799, 7.52], [2.313, 2.804, 11.127], [8.202, 0.607, 15.688], [10.483, 0.13, 6.223], [2.787, 2.542, 12.692], [7.74, 1.018, 6.106], [6.879, 6.454, 7.249], [4.402, 2.863, 6.265], [0.426, 1.409, 7.093], [2.991, 8.922, 17.568], [3.821, 6.833, 6.538], [3.861, 0.31, 5.495], [5.646, 5.864, 14.282], [10.477, 7.018, 12.219], [8.003, 7.577, 6.921], [0.567, 2.962, 7.485], [3.082, 6.84, 8.016], [1.283, 3.791, 10.372], [7.867, 2.301, 7.092], [8.279, 9.181, 9.118], [9.19, 0.723, 5.352], [6.716, 6.516, 8.868], [3.444, 5.372, 5.911], [4.472, 10.071, 8.544], [1.948, 3.514, 6.91], [9.355, 1.552, 13.527], [4.258, 10.298, 10.124], [2.856, 9.693, 6.141], [2.051, 3.409, 13.81], [8.703, 3.134, 11.401], [3.33, 5.741, 9.163], [8.116, 6.919, 13.52], [8.462, 2.788, 12.961], [8.104, 3.951, 9.112], [0.556, 2.949, 9.103], [3.469, 4.04, 6.861], [2.774, 0.967, 12.952], [7.447, 10.14, 6.888], [7.219, 8.397, 15.741], [5.708, 3.035, 12.07], [5.044, 10.047, 12.634], [0.913, 5.76, 12.626], [2.415, 6.341, 12.706], [3.98, 4.497, 8.366], [5.157, 0.792, 7.719], [1.99, 5.154, 9.781], [6.936, 0.067, 10.862], [5.351, 0.284, 11.246], [7.414, 4.981, 6.824], [7.603, 9.138, 10.575], [8.686, 8.583, 11.607], [8.316, 6.964, 20.521], [5.886, 3.803, 17.273], [6.842, 8.375, 17.848], [2.425, 10.522, 19.646], [6.096, 6.536, 16.953], [7.011, 5.283, 20.386], [6.504, 7.75, 21.184], [0.377, 0.503, 15.568], [6.541, 2.823, 21.154], [10.53, 0.07, 20.706], [3.038, 9.507, 24.75], [3.187, 0.822, 17.046], [3.036, 2.823, 23.225], [1.323, 0.018, 17.271], [6.536, 8.072, 23.23], [8.582, -0.055, 20.766], [4.787, 6.668, 22.744], [9.588, 2.747, 15.921], [10.038, 9.503, 24.755], [8.286, 9.19, 22.938], [3.036, 1.447, 24.697], [1.553, 4.042, 19.426], [8.248, 1.523, 19.726], [4.789, 0.158, 24.322], [2.064, 5.367, 17.815], [8.366, 3.642, 20.472], [3.037, 6.697, 24.7], [1.287, 9.19, 22.935], [1.29, 6.67, 22.744], [9.966, 8.119, 21.106], [1.286, 3.94, 22.932], [6.537, 2.824, 23.225], [8.288, 0.156, 24.323], [3.034, 4.255, 24.751], [8.285, 6.67, 22.744], [1.424, 6.656, 19.466], [4.786, 1.419, 22.741], [8.287, 5.407, 24.324], [1.289, 1.418, 22.739], [10.037, 2.823, 23.224], [10.175, 2.827, 21.12], [6.538, 4.252, 24.754], [4.901, 1.831, 18.684], [4.786, 5.407, 24.326], [8.288, 1.419, 22.74], [4.648, 6.952, 20.6], [1.288, 5.406, 24.322], [10.037, 6.694, 24.698], [1.208, 1.735, 20.216], [4.787, 3.941, 22.937], [0.517, 5.478, 14.206], [10.037, 8.073, 23.229], [8.335, 5.491, 15.999], [4.79, 9.193, 22.933], [10.037, 1.443, 24.693], [5.158, 8.224, 18.939], [3.038, 8.073, 23.228], [4.334, 10.147, 18.636], [1.288, 0.158, 24.321], [1.776, 8.836, 15.239], [4.861, 1.846, 20.695], [3.067, 5.476, 21.193], [6.536, 9.501, 24.759], [10.95, 9.079, 18.347], [10.038, 4.253, 24.752], [2.989, 2.474, 21.064], [4.234, 2.496, 16.911], [0.667, 1.547, 18.34], [1.205, 8.844, 20.1], [6.538, 1.441, 24.692], [8.288, 3.941, 22.935], [6.534, 6.692, 24.7], [9.679, 5.365, 20.726], [6.072, 10.33, 14.801], [2.85, 6.631, 16.4], [8.008, 9.134, 19.433], [6.356, 8.1, 10.834], [6.483, 5.223, 18.363], [1.31, 5.294, 20.806], [7.055, 6.606, 15.099], [3.019, 4.032, 16.699], [5.453, 1.828, 15.591], [3.411, 5.169, 14.484], [5.235, -0.003, 20.405], [8.075, 3.928, 18.55], [4.721, 5.545, 19.098], [8.778, 4.097, 13.815], [0.397, 5.092, 16.92], [7.45, 1.891, 17.516], [9.85, 4.578, 15.416], [6.852, 2.42, 13.079], [4.274, 8.6, 15.097], [3.074, 8.137, 21.024], [7.917, 6.726, 18.563], [2.721, 9.256, 13.213], [6.022, 10.196, 17.407]]}, "run_times": ["melt and quench of 2 cells with the learned potential PET-MAD, 64 runs (168 atoms): 2,417 to 5,120 s each on 4 vCPUs (AMD EPYC, Intel Xeon).", "r²SCAN relaxation, 127 runs (168 atoms): 125 to 1,059 s each on 16 vCPUs (AMD EPYC, Intel Xeon).", "HSE06 single point, 4 runs (168 atoms): 414 to 1,059 s each on 16 vCPUs (AMD EPYC, Intel Xeon)."]}